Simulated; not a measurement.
{"formula": "CaMg2Pd2Sn2", "space_group": "R-3m", "property": "optical response and colour of a metal", "method": {"name": "r²SCAN", "program": "dft", "known_error": "In our tests on 21 metals, its reflectance near 633 nm missed the measured one by 4 percentage points in the median, but by 19 to 28 in copper, TiN and AuAl₂, and in an earlier test by 38 in VN."}, "notes": ["The spectrum is that of independent particles, without local fields or spin–orbit coupling. The free electrons' damping isn't calculated, but taken as 0.1 eV. The transitions between bands are smeared by 0.1 eV, and their lifetimes, which would smooth peaks and dips, are left out.", "A reflectance is a flat surface's at normal incidence, and the colour is that of its mirror reflection in daylight. They and ε are means over polarisations. The film is free-standing and has that mean ε, and the sunlight is AM1.5G. The sphere is far smaller than the wavelength, and a value for a range is a mean over photon energy. The dip is the lowest clear local minimum from 390 to 750 nm, and its place is only rough.", "The lowest plasmon is taken as the first energy at which ε₁ rises through zero with an ε₂ under 2, or under 5 if that zero is sharp. The strongest peak of energy loss can lie far higher. Over 8 eV ε₁ often grazes zero, so the plasmon can be many eV wide, and another zero could have counted. Its energy hasn't been tested against measurement."], "values": {"unscreened_plasma_energy_of_free_electrons_eV": 4.72, "least_unscreened_plasma_energy_over_polarisations_eV": 2.78, "polarisation_of_plasmon_and_onset": "across c", "lowest_plasmon_eV": 13.4, "interband_onset_eV": null, "reflectance_percent": {"450 nm": 28, "550 nm": 37, "633 nm": 63, "650 nm": 65}, "permittivity_at_633_nm": {"ε1": -6.0, "ε2": 5.4}, "dip_in_reflectance": {"wavelength_nm": 480, "reflectance_percent": 25}, "interband_ε2": {"0.5 eV": 79, "0.75 eV": 46, "1 eV": 28, "1.25 eV": 16, "1.5 eV": 9.2, "2 eV": 4.8, "3 eV": 8.5, "5 eV": 5.9}, "plasmonic_quality_−ε1/ε2_at_633_nm": 1.1, "colour_CIELAB": {"L*": 70, "a*": 18, "b*": 18, "C*": 26}, "sunlight_absorbed_by_an_opaque_piece_percent": 38, "daylight_through_a_10_nm_film_percent": 60, "width_of_hyperbolic_range_eV": 0.0, "absorption_of_a_small_sphere_in_water_um2_per_um3": {"400 to 700 nm": 28, "700 to 1350 nm": 5.8}, "mean_interband_ε2_from_800_to_2500_nm": 32}, "structure": {"cell": {"a": 4.518, "c": 25.744}, "sites": [["Ca", "3a", 0, 0, 0], ["Mg", "6c", 0, 0, 0.1389], ["Pd", "6c", 0, 0, 0.4421], ["Sn", "6c", 0, 0, 0.2563]], "relaxed_in": "r²SCAN", "starting_structure": "a calculated one from the Alexandria database"}, "ground_state": {"method": "r²SCAN", "program": "dft", "energy_above_hull_meV_per_atom": 85, "magnetic_order": "none"}, "notes_on_the_results": {"notes": ["The free electrons' plasma energy is 4.72 eV (5.4 across c and 2.8 along c). The plasmon is given for light polarised across c, where the crystal conducts best. That polarisation's ε₁ first rises through zero at 2.39 eV, but with an ε₂ of 4.9 that is too damped to count as a plasmon. With such a loss a zero counts only if its width is under a fifth of its energy, and this one's width is 0.85 eV. The lowest zero that is sharp, or has little loss, is the plasmon at 13.40 eV.", "Up to 8 eV, the mean ε₂ of the transitions between bands has a local peak of 12 at 3.4 eV. For light polarised across c, the ε₂ of the transitions between bands is already over 1 at 0.3 eV, the lowest energy that is looked at, so no onset is given. A clear window, in which it stays under 1 just above the plasmon, is looked for only where the plasmon lies under 5 eV.", "At 633 nm, by axis, ε is −7.3 + 5.1i across c and −3.4 + 6.1i along c. Depending on the polarisation, it reflects 70% across c and 50% along c, a contrast of 20 points.", "Between 0.5 and 5 eV, a small sphere of it in water absorbs with its most prominent peak at 2.13 eV, where its cross-section for each volume is 50 μm² per μm³ and ε is −3.7 + 4.0i for the polarisation that absorbs most. By 5 eV that cross-section has risen further, to 91. The sphere's plasmon needs ε₁ near −3.5 and a small ε₂.", "From 3.51 eV to 4.16 eV, ε₁ is negative for one polarisation and positive for another, and that is the widest of several such stretches. But to count as hyperbolic it has to be larger in size than ε₂ in both, and no such range is 0.05 eV wide. Within that stretch it comes nearest at 3.94 eV, where ε is −1.2 + 9.6i across c and 1.4 + 10i along c."]}, "run_times": {"this_property": ["r²SCAN single point with independent-particle optics (7 atoms, 400 k-points, 108 bands, k·p interpolation between the k-points): 58 s on 4 vCPUs (AMD EPYC)."]}}